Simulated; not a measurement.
{"formula": "Ta2O3(TeO3)2", "space_group": "P2_1/c", "property": "orbital make-up of the electronic states", "method": {"name": "r²SCAN, with Löwdin's projections of the states", "program": "our DFT code", "known_error": "In our tests on 61 crystals, our DFT code and VASP agreed within 0.05 eV on a centre and 1 point on a share nine times in ten, but another choice of orbitals often changes a share by 10 to 60% of itself, and typically moves a centre by 0.1 eV, or by 0.3 for an early metal's d and 0.7 for a metal's p."}, "notes": ["Our DFT code projects the states on free atoms' orbitals, made orthogonal by Löwdin's method, and our own script averages over energy, so counts and shares are approximate.", "A shell's centre is the mean energy of the middle 80% of its filled states, over all its element's atoms, and its marks are the means around their 10% and 90% points. Its count includes its share of the bonds, so a formally empty shell has one too.", "What a shell has below the lowest energy that is counted, as in the 2s bands of N, O and F, is left out, so its count can be short.", "Energies are from the valence-band top, and states are counted down to −12 eV, or −17 for Te 5s. A shell may have gaps between its marks, so its centre is a mean and needn't be a level. Weight in a distant band can pull a mark far out, and the centre too.", "The shares of the highest filled and the lowest empty state are means over any states that are degenerate with them. Those within 0.3 eV can differ, since a flatter band nearby can outweigh that state.", "The rest of the states lies in shells that aren't named, such as most elements' outer s, or in no orbital, as between the atoms. Most metals' empty p shells aren't projected on, so their neighbours' counts and shares take in part of that weight.", "These states are calculated without spin–orbit coupling, which would split Ta 5d and Te 5p.", "The remaining notes are on the crystal's structure and ground state.", "In a wide-gap oxide of Ti, V, Nb, Ta, Mo or W, the gap in r²SCAN is typically 0 to 15% below the measured edge of absorption, by our tests."], "values": {"filled_shells": {"Ta 5d": {"electrons_per_atom": 2.3, "centre_eV": -3.67, "lower_mark_eV": -5.6, "upper_mark_eV": -1.7}, "Te 5s": {"electrons_per_atom": 1.3, "centre_eV": -7.59, "lower_mark_eV": -9.5, "upper_mark_eV": -0.8}, "Te 5p": {"electrons_per_atom": 1.8, "centre_eV": -3.87, "lower_mark_eV": -5.5, "upper_mark_eV": -1.0}, "O 2p": {"electrons_per_atom": 4.9, "centre_eV": -2.31, "lower_mark_eV": -5.2, "upper_mark_eV": -0.5}}, "shares_within_0.3_eV_of_the_valence_band_top_percent": {"O 2p": 88, "Te 5s": 5, "Te 5p": 4, "Ta 5d": 1, "the rest": 2}, "shares_within_0.3_eV_of_the_conduction_band_bottom_percent": {"Ta 5d": 68, "Te 5p": 17, "O 2p": 9, "the rest": 5}, "shares_of_the_highest_filled_state_percent": {"O 2p": 85, "Te 5s": 7, "Te 5p": 5, "Ta 5d": 1, "the rest": 2}, "shares_of_the_lowest_empty_state_percent": {"Ta 5d": 62, "Te 5p": 23, "O 2p": 8, "the rest": 7}}, "structure": {"cell": {"a": 7.155, "b": 7.557, "c": 14.731, "beta": 102.78}, "sites": [["Ta", "4e", 0.0538, 0.2011, 0.9329], ["Ta", "4e", 0.3671, 0.0042, 0.5986], ["Te", "4e", 0.1292, 0.6367, 0.8162], ["Te", "4e", 0.461, 0.064, 0.8338], ["O", "2a", 0, 0, 0], ["O", "2d", 0.5, 0, 0.5], ["O", "4e", 0.0946, 0.5923, 0.6886], ["O", "4e", 0.1142, 0.0977, 0.3531], ["O", "4e", 0.1751, 0.6705, 0.0526], ["O", "4e", 0.2076, 0.196, 0.5439], ["O", "4e", 0.2771, 0.0487, 0.7202], ["O", "4e", 0.2845, 0.065, 0.9104], ["O", "4e", 0.3986, 0.657, 0.8327], ["O", "4e", 0.4803, 0.1914, 0.3284]], "relaxed_in": "r²SCAN", "starting_structure": "a measured one from the Crystallography Open Database"}, "ground_state": {"method": "r²SCAN", "program": "our DFT code", "energy_above_hull_meV_per_atom": 0, "magnetic_order": "none"}, "run_times": {"this_property": ["Our DFT code, r²SCAN single point with density of states (52 atoms, 48 k-points, 256-point k-mesh for the density of states): 4.3 min on 16 vCPUs (AMD EPYC)."]}}